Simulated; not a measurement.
{"formula": "MgTa2N4", "space_group": "Cmcm", "property": "dielectric response", "method": {"name": "r²SCAN perturbation theory, at 0 K", "program": "dft", "known_error": "In our tests against measurements, in r²SCAN, electronic permittivities over 5, in transition metals' compounds, were typically 16% too high (12 crystals), and static ones over 40 were from 6 to 130% too high, the largest worst (8, mostly measured at room temperature)."}, "notes": ["In our tests on crystals that have gaps under 1.5 eV and no Pb or Bi, the electronic permittivity was up to 40% off.", "The indices and the reflectance, at normal incidence, hold well below the gap and above the vibrations, and the polarisability is by Clausius and Mossotti's relation. A single permittivity is a mean over directions, and the single index and the reflectance follow from the mean electronic permittivity. The principal indices are listed lowest first, and the birefringence is their spread.", "Tensors have x along a and y in the plane of a and b, and a Born tensor is that of the atom at its site's listed position, with a row for each direction of the field. An element's sites are numbered in the structure's order.", "The listed frequencies are harmonic, at Γ and transverse, with each degenerate set given once. Stability away from Γ wasn't calculated.", "The values leave out spin–orbit coupling."], "caution": "Some of these results are doubtful; see the notes after them.", "values": {"static_permittivity": 227, "electronic_permittivity": 10.2, "ionic_permittivity": 217, "refractive_index": 3.2, "principal_refractive_indices": [3.001, 3.086, 3.492], "birefringence": 0.492, "reflectance_below_the_gap": 0.274, "electronic_polarisability_Å3_per_formula_unit": 14.0, "static_permittivity_tensor": [[539, 0, 0], [0, 32.1, 0], [0, 0, 109]], "electronic_permittivity_tensor": [[12.2, 0, 0], [0, 9.0, 0], [0, 0, 9.52]], "born_charges_e": [{"site": "Mg", "mean": 2.53, "tensor": [[2.11, 0, 0], [0, 2.92, 0], [0, 0, 2.57]]}, {"site": "Ta", "mean": 7.02, "tensor": [[8.92, 0, 0], [0, 5.65, 0.6], [0, 1.36, 6.49]]}, {"site": "N1", "mean": -4.6, "tensor": [[-6.45, 0, 0], [0, -4.25, 1.55], [0, 1.59, -3.08]]}, {"site": "N2", "mean": -4.06, "tensor": [[-2.04, 0, 0], [0, -2.97, 0], [0, 0, -7.17]]}, {"site": "N3", "mean": -3.96, "tensor": [[-5.73, 0, 0], [0, -3.5, 0.53], [0, 0.45, -2.65]]}], "infrared_active_frequencies_cm-1": [62, 75, 108, 158, 212, 247, 283, 352, 383, 400, 418, 473, 540, 551, 629, 639, 769, 817], "permittivity_that_each_adds": [0.2, 153, 24.4, 0.05, 22.3, 6.18, 1.45, 5.11, 0.78, 0.81, 0.0, 0.78, 0.2, 0.17, 0.06, 0.71, 0.01, 0.13], "other_optical_frequencies_cm-1": [22, 60, 62, 124, 153, 161, 180, 192, 214, 232, 327, 414, 482, 516, 538, 549, 552, 555, 604, 660, 869], "highest_polar_longitudinal_frequency_cm-1": 874}, "structure": {"cell": {"a": 3.017, "b": 9.892, "c": 10.418}, "sites": [["Mg", "4c", 0, 0.1127, 0.25], ["Ta", "8f", 0, 0.3682, 0.0811], ["N", "4a", 0, 0, 0], ["N", "4c", 0, 0.4583, 0.25], ["N", "8f", 0, 0.2631, 0.6142]], "relaxed_in": "r²SCAN", "starting_structure": "a calculated one from the Alexandria database"}, "ground_state": {"method": "r²SCAN", "program": "dft", "energy_above_hull_meV_per_atom": 89, "magnetic_order": "none"}, "notes_on_the_results": {"notes": ["The least direct gap is only 1.26 eV in r²SCAN, whose gaps are usually too narrow, so the electronic permittivity and the figures that follow from it may be too large. In our tests r²SCAN's ε∞ was 7% above measurement in GaAs, but 29% in Cu₂O, whose band edge has d states.", "Of the 217 that the ions add to the mean permittivity, 153 comes from the vibration at 75 cm⁻¹ (kinetic energy 50% N, 33% Mg and 17% Ta), 24.4 from that at 108 cm⁻¹ (73% Mg and 19% N) and 22.3 from that at 212 cm⁻¹ (53% Mg and 47% N). The lowest vibration that adds 0.1 or more is at 62 cm⁻¹ (84% Ta), and adds 0.20. The polar vibrations' mean frequency, weighted by what each adds and taken over inverse squares, is 84 cm⁻¹.", "The lowest optical vibration's kinetic energy is 99% Ta, and the highest one's 96% N.", "The structure's symmetry forbids piezoelectricity.", "The remaining notes are on the crystal's structure and ground state.", "At its size, the gap in r²SCAN is typically 20 to 40% too narrow, by our tests, and can be under half the real one."]}, "run_times": {"this_property": ["r²SCAN DFPT Γ-point phonons, permittivity and Born charges with their ground state (14 atoms, 180 k-points, 900-point k-mesh for the density and further k-points of its own for the field's response): 7 s on one H100 GPU.", "r²SCAN DFPT Γ-point phonons with their ground state (14 atoms, 640 k-points): 3.0 min on 16 vCPUs (Intel Xeon).", "Together these used 47 vCPU-minutes and 7 s of an H100."]}}